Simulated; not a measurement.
{"formula": "Sr3GeO5", "space_group": "I4cm", "property": "large polarons", "method": {"name": "r²SCAN, by Fröhlich's model and Feynman's solution of it, from the band masses, the Born charges and the vibrations at Γ", "program": "dft", "known_error": "In our tests on six simple semiconductors and halides, the electrons' coupling lay within 20% of the value that follows from measurements in five (listed by Devreese, arXiv:cond-mat/0004497) and was half of it in CuCl (whose measured phonon we took from memory), and holes, edges of d or f bands and compounds of Pb, Bi or Po weren't tested."}, "notes": ["Masses are in electron masses, at the polar phonons' energy from each band edge, and α is the Fröhlich coupling. The model leaves out short-range forces, which can trap a carrier whatever its α.", "Here k is in the reciprocal vectors of the cell that is given.", "The remaining notes are on the crystal's structure and ground state.", "The gap in r²SCAN is typically 20 to 30% too narrow, by our tests."], "caution": "Some of these results are doubtful; see the notes after them.", "structure": {"cell": {"a": 6.878, "c": 11.27}, "sites": [["Sr", "4a", 0, 0, 0], ["Sr", "8c", 0.1804, 0.6804, 0.2411], ["Ge", "4b", 0.5, 0, 0.4899], ["O", "4a", 0, 0, 0.2303], ["O", "8c", 0.1406, 0.6406, 0.5869], ["O", "8c", 0.1407, 0.6407, 0.8928]], "relaxed_in": "r²SCAN", "starting_structure": "a calculated one from the Materials Project"}, "values": {"electron_frohlich_coupling": 2.75, "electron_polaron_binding_meV": 135, "electron_polaron_mass_m_e": 0.72, "hole_frohlich_coupling": null, "hole_polaron_binding_meV": null, "hole_polaron_mass_m_e": null, "mean_longitudinal_polar_phonon_meV": 47}, "ground_state": {"method": "r²SCAN", "program": "dft", "energy_above_hull_meV_per_atom": 24, "magnetic_order": "none"}, "notes_on_the_results": {"notes": ["ε∞ is 3.41 and ε₀ is 21.2, and 1/ε∞ − 1/ε₀, as a mean over directions, is 0.245. The longitudinal polar modes that screen most lie between 26 and 100 meV. One mean stands for them only roughly.", "Electrons, at Γ: the conductivity mass is 0.41, and α uses ⟨√m⟩² = 0.41. Summed over the polar modes, α is 2.75, and with a mean phonon of 47 meV the length √(ħ/2mω) is 14.0 Å. The polaron is bound by 135 meV, and its mass is 0.72.", "Holes, at Γ: the conductivity mass is 2.0, and α uses ⟨√m⟩² = 3.0, over 2 bands. Summed over the polar modes, α is 7.56, and with a mean phonon of 47 meV the length √(ħ/2mω) is 5.2 Å. The polaron is bound by 421 meV, and its mass is 240. With the band's anisotropy, the coupling is taken to add to the polaron's mass as α = 10.14 would in a round band. The bands' mixing, which is left out, would make the polaron heavier. By direction and band, the masses run from about 0.62 to 11 or more, so one mass stands for them only roughly. The polaron's binding and mass are unsure, since so strongly coupled a carrier may well trap itself and hop, which a large polaron's model doesn't describe. None of these numbers for the holes counts as a value, since in r²SCAN another valley at the zone-boundary point k = (0.5, 0.5, 0), or a flat stretch of the band, lies within 0.05 eV of their edge, and the model leaves that out.", "The lowest vibration at Γ, at 18 cm⁻¹, is too near zero to tell whether the crystal would distort.", "The remaining notes are on the crystal's structure and ground state.", "Another structure of this formula, one from the Materials Project in space group P4/ncc, lies 18 meV per atom below the crystal."]}, "run_times": {"this_property": ["r²SCAN DFPT Γ-point phonons, permittivity and Born charges with their ground state (18 atoms, 32 k-points, further k-points of its own for the field's response): 42 s on 16 vCPUs (AMD EPYC).", "r²SCAN single point with band energies (18 atoms, 32 k-points, bands at 49 k-points): 12 s on 16 vCPUs (AMD EPYC).", "r²SCAN single point with band energies, 2 runs (18 atoms, 32 k-points, bands at 17 k-points): 18 s each on 4 vCPUs (AMD EPYC).", "Together these used 17 vCPU-minutes."]}}